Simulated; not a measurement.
{"formula": "Cu3(AsO4)2", "space_group": "P2_1/c", "property": "infrared spectrum", "method": {"name": "r²SCAN, from the harmonic vibrations at Γ and the Born charges, with those charges from Berry phases, and with the electronic permittivity in HSE06", "program": "dft", "known_error": "In our tests of r²SCAN on 200 measured infrared and Raman lines of 41 crystals, half of the frequencies were within 1.6% and nine in ten within 7%, soft ones worst, but no intensity was compared with a measurement; none of those tests was on a magnet."}, "notes": ["In our tests HSE06's electronic permittivity was 5% below the measured one in MnO, and 7 to 25% below PBEsol+U's in four oxides.", "By symmetry, the optical modes are 18Ag + 18Bg, seen in Raman spectra alone; and 20Au + 19Bu, seen in infrared spectra alone.", "Only a few kinds of bond are examined in naming a mode's motion, so it may also stretch others.", "The lines are at their harmonic, transverse frequencies. Stability away from Γ wasn't calculated. Intensities are areas, averaged over directions and for a mole of the formula as it's written. A relative one has the largest as 100, and is null where symmetry forbids the line. Brackets give the direction of the field that is absorbed. Only the main shares of the kinetic energy are given.", "The remaining notes are on the crystal's structure and ground state.", "r²SCAN can choose the wrong magnetic order, or give one to a crystal that really has none."], "caution": "The crystal's structure or ground state is in some doubt; see the notes after the results.", "structure": {"cell": {"a": 5.416, "b": 11.589, "c": 5.092, "beta": 111.84}, "sites": [["Cu", "2a", 0, 0, 0], ["Cu", "4e", 0.3559, 0.1639, 0.7488], ["As", "4e", 0.2352, 0.6147, 0.1088], ["O", "4e", 0.0417, 0.1845, 0.4079], ["O", "4e", 0.2306, 0.0106, 0.7913], ["O", "4e", 0.2792, 0.5823, 0.805], ["O", "4e", 0.493, 0.1881, 0.1709]], "relaxed_in": "r²SCAN", "starting_structure": "a measured one from the Crystallography Open Database"}, "values": {"infrared_active_lines": 39, "strongest_line_cm-1": 758, "its_intensity_km_per_mol": 1645, "total_intensity_km_per_mol": 7178, "highest_polar_longitudinal_frequency_cm-1": 882, "lines": [{"frequency_cm-1": 69, "symmetry": "Au (∥ b)", "relative_intensity": 0, "raman_active": false, "kinetic_energy": "Cu 82%"}, {"frequency_cm-1": 71, "symmetry": "Ag", "relative_intensity": null, "raman_active": true, "kinetic_energy": "Cu 80%"}, {"frequency_cm-1": 79, "symmetry": "Au (∥ b)", "relative_intensity": 0, "raman_active": false, "kinetic_energy": "Cu 39%, As 37%, O 24%", "motion": "shifts AsO₄ groups"}, {"frequency_cm-1": 80, "symmetry": "Bg", "relative_intensity": null, "raman_active": true, "kinetic_energy": "Cu 89%"}, {"frequency_cm-1": 84, "symmetry": "Bu (⊥ b)", "relative_intensity": 6, "raman_active": false, "kinetic_energy": "Cu 79%"}, {"frequency_cm-1": 98, "symmetry": "Ag", "relative_intensity": null, "raman_active": true, "kinetic_energy": "O 52%, As 30%, Cu 18%", "motion": "shifts AsO₄ groups"}, {"frequency_cm-1": 102, "symmetry": "Ag", "relative_intensity": null, "raman_active": true, "kinetic_energy": "Cu 48%, As 29%, O 23%"}, {"frequency_cm-1": 104, "symmetry": "Au (∥ b)", "relative_intensity": 0, "raman_active": false, "kinetic_energy": "Cu 40%, O 31%, As 29%", "motion": "shifts AsO₄ groups"}, {"frequency_cm-1": 106, "symmetry": "Bu (⊥ b)", "relative_intensity": 4, "raman_active": false, "kinetic_energy": "Cu 77%, O 20%"}, {"frequency_cm-1": 115, "symmetry": "Bg", "relative_intensity": null, "raman_active": true, "kinetic_energy": "O 57%, As 32%", "motion": "shifts AsO₄ groups"}, {"frequency_cm-1": 132, "symmetry": "Au (∥ b)", "relative_intensity": 0, "raman_active": false, "kinetic_energy": "Cu 75%"}, {"frequency_cm-1": 149, "symmetry": "Bg", "relative_intensity": null, "raman_active": true, "kinetic_energy": "As 48%, O 35%, Cu 18%", "motion": "shifts AsO₄ groups"}, {"frequency_cm-1": 151, "symmetry": "Bu (⊥ b)", "relative_intensity": 3, "raman_active": false, "kinetic_energy": "O 44%, Cu 28%, As 28%"}, {"frequency_cm-1": 159, "symmetry": "Au (∥ b)", "relative_intensity": 0, "raman_active": false, "kinetic_energy": "O 57%, Cu 40%"}, {"frequency_cm-1": 159, "symmetry": "Ag", "relative_intensity": null, "raman_active": true, "kinetic_energy": "Cu 45%, As 33%, O 22%"}, {"frequency_cm-1": 162, "symmetry": "Bu (⊥ b)", "relative_intensity": 2, "raman_active": false, "kinetic_energy": "O 50%, Cu 35%"}, {"frequency_cm-1": 168, "symmetry": "Bg", "relative_intensity": null, "raman_active": true, "kinetic_energy": "Cu 36%, O 34%, As 30%"}, {"frequency_cm-1": 170, "symmetry": "Ag", "relative_intensity": null, "raman_active": true, "kinetic_energy": "O 54%, As 33%"}, {"frequency_cm-1": 193, "symmetry": "Bu (⊥ b)", "relative_intensity": 2, "raman_active": false, "kinetic_energy": "Cu 67%, O 22%"}, {"frequency_cm-1": 208, "symmetry": "Ag", "relative_intensity": null, "raman_active": true, "kinetic_energy": "O 88%"}, {"frequency_cm-1": 210, "symmetry": "Au (∥ b)", "relative_intensity": 3, "raman_active": false, "kinetic_energy": "Cu 62%, O 36%"}, {"frequency_cm-1": 211, "symmetry": "Bg", "relative_intensity": null, "raman_active": true, "kinetic_energy": "Cu 73%, O 18%"}, {"frequency_cm-1": 229, "symmetry": "Bg", "relative_intensity": null, "raman_active": true, "kinetic_energy": "O 40%, As 36%, Cu 24%"}, {"frequency_cm-1": 230, "symmetry": "Bu (⊥ b)", "relative_intensity": 6, "raman_active": false, "kinetic_energy": "O 44%, Cu 40%, As 16%"}, {"frequency_cm-1": 234, "symmetry": "Au (∥ b)", "relative_intensity": 5, "raman_active": false, "kinetic_energy": "O 49%, Cu 46%"}, {"frequency_cm-1": 240, "symmetry": "Bu (⊥ b)", "relative_intensity": 11, "raman_active": false, "kinetic_energy": "O 68%, Cu 25%"}, {"frequency_cm-1": 252, "symmetry": "Bg", "relative_intensity": null, "raman_active": true, "kinetic_energy": "O 65%, As 30%"}, {"frequency_cm-1": 258, "symmetry": "Ag", "relative_intensity": null, "raman_active": true, "kinetic_energy": "O 47%, As 31%, Cu 23%"}, {"frequency_cm-1": 263, "symmetry": "Bu (⊥ b)", "relative_intensity": 12, "raman_active": false, "kinetic_energy": "O 60%, Cu 29%"}, {"frequency_cm-1": 269, "symmetry": "Au (∥ b)", "relative_intensity": 0, "raman_active": false, "kinetic_energy": "O 60%, Cu 28%"}, {"frequency_cm-1": 271, "symmetry": "Bg", "relative_intensity": null, "raman_active": true, "kinetic_energy": "O 81%", "motion": "turns AsO₄ groups"}, {"frequency_cm-1": 278, "symmetry": "Au (∥ b)", "relative_intensity": 7, "raman_active": false, "kinetic_energy": "O 65%, Cu 18%, As 16%"}, {"frequency_cm-1": 283, "symmetry": "Au (∥ b)", "relative_intensity": 7, "raman_active": false, "kinetic_energy": "O 63%, As 22%, Cu 15%", "motion": "bends AsO₄ groups"}, {"frequency_cm-1": 295, "symmetry": "Ag", "relative_intensity": null, "raman_active": true, "kinetic_energy": "O 65%, Cu 19%, As 16%"}, {"frequency_cm-1": 303, "symmetry": "Au (∥ b)", "relative_intensity": 5, "raman_active": false, "kinetic_energy": "O 42%, Cu 33%, As 25%"}, {"frequency_cm-1": 308, "symmetry": "Bu (⊥ b)", "relative_intensity": 2, "raman_active": false, "kinetic_energy": "Cu 43%, As 30%, O 27%"}, {"frequency_cm-1": 314, "symmetry": "Bu (⊥ b)", "relative_intensity": 0, "raman_active": false, "kinetic_energy": "O 87%", "motion": "bends AsO₄ groups"}, {"frequency_cm-1": 328, "symmetry": "Bu (⊥ b)", "relative_intensity": 1, "raman_active": false, "kinetic_energy": "Cu 42%, O 35%, As 23%"}, {"frequency_cm-1": 329, "symmetry": "Ag", "relative_intensity": null, "raman_active": true, "kinetic_energy": "O 80%", "motion": "turns AsO₄ groups"}, {"frequency_cm-1": 331, "symmetry": "Bg", "relative_intensity": null, "raman_active": true, "kinetic_energy": "O 76%", "motion": "turns AsO₄ groups"}, {"frequency_cm-1": 337, "symmetry": "Ag", "relative_intensity": null, "raman_active": true, "kinetic_energy": "O 56%, As 25%, Cu 19%", "motion": "bends AsO₄ groups"}, {"frequency_cm-1": 339, "symmetry": "Bg", "relative_intensity": null, "raman_active": true, "kinetic_energy": "O 82%", "motion": "bends AsO₄ groups"}, {"frequency_cm-1": 342, "symmetry": "Au (∥ b)", "relative_intensity": 0, "raman_active": false, "kinetic_energy": "Cu 49%, As 26%, O 25%"}, {"frequency_cm-1": 420, "symmetry": "Ag", "relative_intensity": null, "raman_active": true, "kinetic_energy": "O 89%", "motion": "bends AsO₄ groups"}, {"frequency_cm-1": 441, "symmetry": "Bu (⊥ b)", "relative_intensity": 14, "raman_active": false, "kinetic_energy": "O 80%", "motion": "bends AsO₄ groups"}, {"frequency_cm-1": 442, "symmetry": "Bg", "relative_intensity": null, "raman_active": true, "kinetic_energy": "O 88%", "motion": "bends AsO₄ groups"}, {"frequency_cm-1": 462, "symmetry": "Au (∥ b)", "relative_intensity": 2, "raman_active": false, "kinetic_energy": "O 87%", "motion": "bends AsO₄ groups"}, {"frequency_cm-1": 463, "symmetry": "Bu (⊥ b)", "relative_intensity": 28, "raman_active": false, "kinetic_energy": "O 84%", "motion": "bends AsO₄ groups"}, {"frequency_cm-1": 475, "symmetry": "Ag", "relative_intensity": null, "raman_active": true, "kinetic_energy": "O 90%", "motion": "bends AsO₄ groups"}, {"frequency_cm-1": 477, "symmetry": "Bg", "relative_intensity": null, "raman_active": true, "kinetic_energy": "O 92%", "motion": "bends AsO₄ groups"}, {"frequency_cm-1": 479, "symmetry": "Au (∥ b)", "relative_intensity": 0, "raman_active": false, "kinetic_energy": "O 85%", "motion": "bends AsO₄ groups"}, {"frequency_cm-1": 484, "symmetry": "Ag", "relative_intensity": null, "raman_active": true, "kinetic_energy": "O 88%", "motion": "bends AsO₄ groups"}, {"frequency_cm-1": 493, "symmetry": "Au (∥ b)", "relative_intensity": 20, "raman_active": false, "kinetic_energy": "O 89%", "motion": "bends AsO₄ groups"}, {"frequency_cm-1": 503, "symmetry": "Bu (⊥ b)", "relative_intensity": 21, "raman_active": false, "kinetic_energy": "O 83%", "motion": "bends AsO₄ groups"}, {"frequency_cm-1": 515, "symmetry": "Bg", "relative_intensity": null, "raman_active": true, "kinetic_energy": "O 91%", "motion": "bends AsO₄ groups"}, {"frequency_cm-1": 560, "symmetry": "Bg", "relative_intensity": null, "raman_active": true, "kinetic_energy": "O 91%", "motion": "bends AsO₄ groups"}, {"frequency_cm-1": 561, "symmetry": "Ag", "relative_intensity": null, "raman_active": true, "kinetic_energy": "O 92%", "motion": "bends AsO₄ groups"}, {"frequency_cm-1": 581, "symmetry": "Au (∥ b)", "relative_intensity": 4, "raman_active": false, "kinetic_energy": "O 86%", "motion": "bends AsO₄ groups"}, {"frequency_cm-1": 582, "symmetry": "Bu (⊥ b)", "relative_intensity": 32, "raman_active": false, "kinetic_energy": "O 86%", "motion": "bends AsO₄ groups"}, {"frequency_cm-1": 734, "symmetry": "Ag", "relative_intensity": null, "raman_active": true, "kinetic_energy": "O 84%, As 16%", "motion": "stretches As–O antisymmetrically"}, {"frequency_cm-1": 735, "symmetry": "Bg", "relative_intensity": null, "raman_active": true, "kinetic_energy": "O 85%, As 15%", "motion": "stretches As–O antisymmetrically"}, {"frequency_cm-1": 742, "symmetry": "Au (∥ b)", "relative_intensity": 66, "raman_active": false, "kinetic_energy": "O 87%", "motion": "stretches As–O antisymmetrically"}, {"frequency_cm-1": 758, "symmetry": "Bu (⊥ b)", "relative_intensity": 100, "raman_active": false, "kinetic_energy": "O 82%, As 18%", "motion": "stretches As–O antisymmetrically"}, {"frequency_cm-1": 763, "symmetry": "Ag", "relative_intensity": null, "raman_active": true, "kinetic_energy": "O 82%, As 18%", "motion": "stretches As–O antisymmetrically"}, {"frequency_cm-1": 775, "symmetry": "Au (∥ b)", "relative_intensity": 7, "raman_active": false, "kinetic_energy": "O 83%, As 17%", "motion": "stretches As–O antisymmetrically"}, {"frequency_cm-1": 775, "symmetry": "Bu (⊥ b)", "relative_intensity": 43, "raman_active": false, "kinetic_energy": "O 85%", "motion": "stretches As–O antisymmetrically"}, {"frequency_cm-1": 783, "symmetry": "Bg", "relative_intensity": null, "raman_active": true, "kinetic_energy": "O 93%", "motion": "stretches As–O"}, {"frequency_cm-1": 784, "symmetry": "Ag", "relative_intensity": null, "raman_active": true, "kinetic_energy": "O 93%", "motion": "stretches As–O"}, {"frequency_cm-1": 784, "symmetry": "Au (∥ b)", "relative_intensity": 0, "raman_active": false, "kinetic_energy": "O 97%", "motion": "stretches As–O"}, {"frequency_cm-1": 792, "symmetry": "Bg", "relative_intensity": null, "raman_active": true, "kinetic_energy": "O 85%", "motion": "stretches As–O antisymmetrically"}, {"frequency_cm-1": 795, "symmetry": "Bu (⊥ b)", "relative_intensity": 2, "raman_active": false, "kinetic_energy": "O 94%", "motion": "stretches As–O"}, {"frequency_cm-1": 816, "symmetry": "Au (∥ b)", "relative_intensity": 4, "raman_active": false, "kinetic_energy": "O 83%, As 17%", "motion": "stretches As–O antisymmetrically"}, {"frequency_cm-1": 824, "symmetry": "Bg", "relative_intensity": null, "raman_active": true, "kinetic_energy": "O 82%, As 17%", "motion": "stretches As–O antisymmetrically"}, {"frequency_cm-1": 834, "symmetry": "Ag", "relative_intensity": null, "raman_active": true, "kinetic_energy": "O 86%", "motion": "stretches As–O"}, {"frequency_cm-1": 838, "symmetry": "Bu (⊥ b)", "relative_intensity": 14, "raman_active": false, "kinetic_energy": "O 85%, As 15%", "motion": "stretches As–O antisymmetrically"}]}, "ground_state": {"method": "r²SCAN", "program": "dft", "energy_above_hull_meV_per_atom": 0, "magnetic_order": "antiferromagnetic"}, "notes_on_the_results": {"notes": ["The Born charges, as means over directions and each element's atoms, are 2.17 for Cu, 3.87 for As and −1.78 for O. A line's dipole needn't follow from the mean Born charges, since their principal values run from 1.05 to 2.89 for Cu and from −2.86 to −1.02 for O.", "The remaining notes are on the crystal's structure and ground state.", "Without a U, the gap in r²SCAN of a compound with moments on an open d shell can be several times too narrow."]}, "run_times": {"this_property": ["r²SCAN finite-difference Γ-point phonons with their ground state (26 atoms, 80 k-points, spin-polarised): 30 min on 16 vCPUs (AMD EPYC).", "r²SCAN single point with Berry-phase polarisation, 40 runs (26 atoms, 224 k-points, spin-polarised): 43 s to 3.2 min each on 16 vCPUs (AMD EPYC), summing to 66 min.", "HSE06 single point (26 atoms, 24 k-points, spin-polarised): 68 s on 16 vCPUs (AMD EPYC).", "HSE06 DFPT permittivity and Born charges with their ground state (26 atoms, 24 k-points, further k-points of its own for the field's response, spin-polarised): 14 min on 32 vCPUs (AMD EPYC).", "Together these used 33 vCPU-hours."]}}